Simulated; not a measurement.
{"formula": "Ba3MgNb2O9", "space_group": "P-3m1", "property": "point defect", "of": {"defect": "Co on Mg's site"}, "method": {"name": "HSE06 supercell at one k-point, with the atoms held where r²SCAN left them after a search in PBEsol, and corrected for its size", "program": "VASP 6.6.1, with our DFT code for the band gap and the permittivities, and pydefect 0.10.1 for the correction", "known_error": "Twelve levels of V to Ni in five semiconductors, none an oxide or halide, lay 0.2 eV too near the valence band on average and up to 0.75."}, "notes": ["Charges from +3 to −1 were calculated, in a supercell of 90 atoms whose images lie 10.0 Å apart. There, at one mean-value k-point, away from Γ, VASP relaxed 23 defect structures with PBEsol, and then, with r²SCAN, the best at each charge that the defect held. A relaxation stops, often at its first step in the second functional, once it is predicted to gain under 4 meV more in the first or 8 meV in the second, and that gain is counted. One that runs out of steps may have up to 50 meV left. The size correction (after Kumagai and Oba) uses a static permittivity of 27 to 45 by axis.", "Where Co has a partly filled d or f shell, its levels are less sure, since its structures and spins are r²SCAN's, and a hybrid too can misplace such a shell.", "Only the nearest neighbours are listed, so longer bonds may be left out.", "The remaining notes are on the crystal's structure and ground state.", "In a wide-gap oxide of Ti, V, Nb, Ta, Mo or W, the gap in r²SCAN is typically 0 to 15% below the measured edge of absorption, by our tests."], "caution": "Some of these results are doubtful; see the notes after them.", "structure": {"cell": {"a": 5.785, "c": 7.1}, "sites": [["Ba", "1a", 0, 0, 0], ["Ba", "2d", "1/3", "2/3", 0.3331], ["Mg", "1b", 0, 0, 0.5], ["Nb", "2d", "1/3", "2/3", 0.8212], ["O", "3e", 0.5, 0, 0], ["O", "6i", 0.1718, 0.8282, 0.6745]], "relaxed_in": "r²SCAN", "starting_structure": "a measured one from the Crystallography Open Database"}, "values": {"host_band_gap_eV": 4.27, "stable_charges": null, "transition_levels": [{"charges": "+3/+2", "above_valence_band_eV": 0.42, "below_conduction_band_eV": 3.85}, {"charges": "+2/+1", "above_valence_band_eV": 0.58, "below_conduction_band_eV": 3.7}, {"charges": "+1/0", "above_valence_band_eV": 1.48, "below_conduction_band_eV": 2.8}, {"charges": "0/-1", "above_valence_band_eV": null, "below_conduction_band_eV": null}]}, "ground_state": {"method": "r²SCAN", "program": "our DFT code", "energy_above_hull_meV_per_atom": 0, "magnetic_order": "none"}, "notes_on_the_results": {"notes": ["VASP then ran HSE06 on five of the defect's structures and on the perfect cell, with the atoms held. Those are the states that were stable in r²SCAN or might become so, and the hybrid hasn't tested any other charge. The valence-band top is the perfect cell's highest level, moved by r²SCAN's step from its k-point to the true top, and the gap of 4.3 eV is HSE06's by our DFT code.", "A carrier is widely spread in the hybrid. In so small a cell its exchange with itself and the size correction then make its level too deep, so that isn't settled.", "As the Fermi level rises through the gap, the defect's charge seems to go from +3 to +2, then +1, then 0, then −1. (+3/+2) lies 0.42 eV above the valence-band top and 3.85 eV below the conduction-band bottom. (+2/+1) lies 0.58 eV above the valence-band top and 3.70 eV below the conduction-band bottom. (+1/0) lies 1.48 eV above the valence-band top and 2.80 eV below the conduction-band bottom. (0/−1) isn't settled, and came out 4.04 eV above the valence-band top and 0.23 eV below the conduction-band bottom.", "Counting from the valence-band top, the study from r²SCAN's energies, in the same gap, has (+3/+2) at 1.17 eV; (+2/+1) at 1.31 eV; (+1/0) at 2.02 eV; (0/−1) at 3.44 eV.", "At a charge of +1, with four unpaired electrons and 80% of the atoms' spin on one Co, it has 6 O at 1.94 to 2.09 Å, where Mg had 6 O at 2.12 Å. At a charge of 0, with three unpaired electrons and 91% of the atoms' spin on one Co, it has 6 O at 2.09 to 2.14 Å, where Mg had 6 O at 2.12 Å. At a charge of +2, with three unpaired electrons and 82% of the atoms' spin on one Co, it has 6 O at 1.76 to 2.10 Å, where Mg had 6 O at 2.12 Å. At a charge of −1, with two unpaired electrons and 71% of the atoms' spin on one Co, it has 6 O at 2.11 Å, where Mg had 6 O at 2.12 Å. At a charge of +3, with two unpaired electrons and 63% of the atoms' spin on one Co, it has 6 O at 1.77 to 1.99 Å, where Mg had 6 O at 2.12 Å.", "At a charge of +3, HSE06 leaves a force of 0.9 eV/Å, net of any in the perfect cell, on an atom, so that state might gain up to some tenths of an eV by relaxing. At a charge of −1 a carrier has a wide orbital, which in so small a cell gains up to 0.11 eV too much by exchange with itself, so it may be bound that much less.", "The charge +2 is stable by only 0.08 eV, which is within this method's error, so it may not be stable at all. In such a compound of Nb, HSE06's gap may be too wide as well as too narrow, and the levels' depths err with it."]}, "run_times": {"this_property": ["Our DFT code, r²SCAN single point (15 atoms, 4×4×4 k-mesh): 8 s on 4 vCPUs (AMD EPYC).", "Our DFT code, HSE06 single point with band energies (15 atoms, 36 k-points, bands at 2 k-points): 39 s on 16 vCPUs (AMD EPYC).", "Our DFT code, r²SCAN single point with band energies (15 atoms, 100 k-points, bands at 4 k-points): 9 s on 4 vCPUs (AMD EPYC).", "Our DFT code, r²SCAN DFPT Γ-point phonons, permittivity and Born charges with their ground state (15 atoms, 4×4×4 k-mesh, further k-points of its own for the field's response): 44 s on 16 vCPUs (Intel Xeon).", "pydefect, finite-size charge corrections, 32 runs: 2 to 4 s each on 4 vCPUs, summing to 75 s.", "Its runs, timed or not, include those on the perfect crystal, and the semilocal search for the defect's structures."]}}